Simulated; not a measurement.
{"series": "A film of polar (Pca2₁) Hf₀.₅Zr₀.₅O₂ (001), 8 cation planes thick, at the polar bulk's lattice, between Ti-ended TiN(111) electrodes", "what_changes": "the foreign atoms at the top face", "about": "These values are gathered from the members' own records, and the series may have further members that aren't given here. A pair of members is compared in the methods that have both. The methods disagree on it if two put it in opposite orders, each by more than any stated margin, and it's otherwise too close to tell if one is within that margin. Signs are counted likewise. A percentage is null where the mean size is within the margin. Agreement between methods doesn't show that they're right.", "quantities": [{"quantity": "the electron barrier at the top electrode, with the polarisation pointing towards it, with HSE06's band edges, in eV", "methods_and_checks": ["Each is a shorted, periodic stack at 0 K, relaxed in r²SCAN+rVV10 in VASP from one domain, with interfaces that the learned potential PET-MAD proposed. The other methods are single points on that structure. The electrodes are strained onto the film, by amounts and in cells that can differ between members. An alloy is one ordered arrangement. A stack with an electrode of pure Fe, Co or Ni has collinear spin, and any other has no spin, even if it's magnetic. A barrier is the distance from the Fermi level to the film's band edge, extrapolated to its outermost cations along the straight line of the electrostatic potential at its middle's atoms, whose slope is the field. In a polar (001) fluorite that line is fitted with a tail from each face, which falls to 31% a plane, so its field is the one that the middle would have without the faces' distortions. The values with HSE06's edges are r²SCAN+rVV10's, moved by HSE06's shift of the edge in the film's bulk, so for one bulk their changes are r²SCAN+rVV10's own. These ideal interfaces miss our marks against measured ones, which are rough, oxidised and full of defects. Our 52 barriers with HSE06's edges are a mean of 0.6 eV (28%) off, counting three that we couldn't calculate as wholly wrong, and their changes between electrodes 0.47 eV (94%), with 71% of signs right. In GaN the Fermi level always came out too near the valence band, by up to 1.2 eV. In our own tests, HSE06 in the whole stack differed from its edges alone by a mean of 0.15 eV, and by up to 0.7 (25%). An electrode twice as thick moved two stacks' barriers by up to 0.07 eV (3%), and Quantum ESPRESSO matched VASP's PBEsol barriers to a mean of 0.01 eV (under 1%). Faces of nearly the same energy can have very different barriers, and the search can miss a lower one. Between HfO₂, Hf₀.₅Zr₀.₅O₂ and ZrO₂ on one electrode, beyond the usual shift between those films, 30% of the barriers differed by over 0.25 eV (14% of their mean), and the worst by 2.5 eV, which can reverse the change on switching. So such a difference may come from the face that was found, and not from the film or electrode."], "members": [{"member": "1/2 F added for each outermost cation", "note": "The film is reconstructed at the face that the polarisation points towards, which can move a barrier by several tenths of an eV. It has doubts on spin.", "HSE06's edges on r²SCAN+rVV10's line-up": 1.21}, {"member": "1/2 H added for each outermost cation", "note": "The film is reconstructed at the face that the polarisation points towards, which can move a barrier by several tenths of an eV. It has doubts on spin.", "HSE06's edges on r²SCAN+rVV10's line-up": 1.89}, {"member": "1/2 N added for each outermost cation", "note": "The film is reconstructed at the face that the polarisation points towards, which can move a barrier by several tenths of an eV. It has doubts on the k-mesh, spin, carriers that may spill into the film in r²SCAN+rVV10 and a barrier that electrons in the film probably pin.", "HSE06's edges on r²SCAN+rVV10's line-up": 0.67}, {"member": "1/2 O added and 1/2 H added for each outermost cation", "note": "The film is reconstructed at the face that the polarisation points towards, which can move a barrier by several tenths of an eV.", "HSE06's edges on r²SCAN+rVV10's line-up": 1.44}, {"member": "1/2 O removed and 1/2 F added for each outermost cation", "note": "The film is reconstructed at the face that the polarisation points towards, which can move a barrier by several tenths of an eV. It has doubts on spin.", "HSE06's edges on r²SCAN+rVV10's line-up": 1.2}, {"member": "1/2 O removed and 1/2 N added for each outermost cation", "note": "The film is reconstructed at the face that the polarisation points towards, which can move a barrier by several tenths of an eV. It has doubts on spin.", "HSE06's edges on r²SCAN+rVV10's line-up": 0.96}, {"member": "no change", "note": "The film is reconstructed at the face that the polarisation points towards, which can move a barrier by several tenths of an eV.", "HSE06's edges on r²SCAN+rVV10's line-up": 0.81}]}, {"quantity": "the electron barrier at the top electrode, with the polarisation pointing towards it, in eV", "methods_and_checks": ["Each is a shorted, periodic stack at 0 K, relaxed in r²SCAN+rVV10 in VASP from one domain, with interfaces that the learned potential PET-MAD proposed. The other methods are single points on that structure. The electrodes are strained onto the film, by amounts and in cells that can differ between members. An alloy is one ordered arrangement. A stack with an electrode of pure Fe, Co or Ni has collinear spin, and any other has no spin, even if it's magnetic. A barrier is the distance from the Fermi level to the film's band edge, extrapolated to its outermost cations along the straight line of the electrostatic potential at its middle's atoms, whose slope is the field. In a polar (001) fluorite that line is fitted with a tail from each face, which falls to 31% a plane, so its field is the one that the middle would have without the faces' distortions. These ideal interfaces miss our marks against measured ones, which are rough, oxidised and full of defects. Our 52 barriers with HSE06's edges are a mean of 0.6 eV (28%) off, counting three that we couldn't calculate as wholly wrong, and their changes between electrodes 0.47 eV (94%), with 71% of signs right. In GaN the Fermi level always came out too near the valence band, by up to 1.2 eV. In our own tests, HSE06 in the whole stack differed from its edges alone by a mean of 0.15 eV, and by up to 0.7 (25%). An electrode twice as thick moved two stacks' barriers by up to 0.07 eV (3%), and Quantum ESPRESSO matched VASP's PBEsol barriers to a mean of 0.01 eV (under 1%). Faces of nearly the same energy can have very different barriers, and the search can miss a lower one. Between HfO₂, Hf₀.₅Zr₀.₅O₂ and ZrO₂ on one electrode, beyond the usual shift between those films, 30% of the barriers differed by over 0.25 eV (14% of their mean), and the worst by 2.5 eV, which can reverse the change on switching. So such a difference may come from the face that was found, and not from the film or electrode."], "members": [{"member": "1/2 F added for each outermost cation", "note": "The film is reconstructed at the face that the polarisation points towards, which can move a barrier by several tenths of an eV. It has doubts on spin.", "r²SCAN+rVV10": 0.79, "PBEsol": 0.68, "LDA": 0.65, "RPBE": 0.71, "TASK": 0.99}, {"member": "1/2 H added for each outermost cation", "note": "The film is reconstructed at the face that the polarisation points towards, which can move a barrier by several tenths of an eV. It has doubts on spin.", "r²SCAN+rVV10": 1.47, "PBEsol": 1.27, "LDA": 1.24, "RPBE": 1.33, "TASK": 1.74}, {"member": "1/2 N added for each outermost cation", "note": "The film is reconstructed at the face that the polarisation points towards, which can move a barrier by several tenths of an eV. It has doubts on the k-mesh, spin, carriers that may spill into the film in r²SCAN+rVV10 and a barrier that electrons in the film probably pin.", "r²SCAN+rVV10": 0.25, "PBEsol": 0.24, "LDA": 0.23, "RPBE": 0.22, "TASK": 0.22}, {"member": "1/2 O added and 1/2 H added for each outermost cation", "note": "The film is reconstructed at the face that the polarisation points towards, which can move a barrier by several tenths of an eV.", "r²SCAN+rVV10": 1.01, "PBEsol": 0.92, "LDA": 0.9, "RPBE": 0.93, "TASK": 1.17}, {"member": "1/2 O removed and 1/2 F added for each outermost cation", "note": "The film is reconstructed at the face that the polarisation points towards, which can move a barrier by several tenths of an eV. It has doubts on spin.", "r²SCAN+rVV10": 0.77, "PBEsol": 0.66, "LDA": 0.64, "RPBE": 0.69, "TASK": 0.95}, {"member": "1/2 O removed and 1/2 N added for each outermost cation", "note": "The film is reconstructed at the face that the polarisation points towards, which can move a barrier by several tenths of an eV. It has doubts on spin.", "r²SCAN+rVV10": 0.54, "PBEsol": 0.42, "LDA": 0.39, "RPBE": 0.46, "TASK": 0.75}, {"member": "no change", "note": "The film is reconstructed at the face that the polarisation points towards, which can move a barrier by several tenths of an eV.", "r²SCAN+rVV10": 0.39, "PBEsol": 0.31, "LDA": 0.3, "RPBE": 0.32, "TASK": 0.51}], "agreement": {"margin": 0.05, "all methods": {"on_each_member's_sign": {"agree": 7, "disagree": 0}, "on_each_pair's_order": {"agree": 20, "disagree": 0, "too_close_to_tell": 1}}, "PBEsol against r²SCAN+rVV10": {"on_each_member's_sign": {"agree": 7, "disagree": 0}, "on_each_pair's_order": {"agree": 20, "disagree": 0, "too_close_to_tell": 1}, "mean_difference": -0.103, "mean_absolute_difference_as_percent_of_the_mean_size": 13.8, "mean_absolute_difference_in_changes_between_members_as_percent_of_their_mean_size": 13.0}, "LDA against r²SCAN+rVV10": {"on_each_member's_sign": {"agree": 7, "disagree": 0}, "on_each_pair's_order": {"agree": 20, "disagree": 0, "too_close_to_tell": 1}, "mean_difference": -0.124, "mean_absolute_difference_as_percent_of_the_mean_size": 16.7, "mean_absolute_difference_in_changes_between_members_as_percent_of_their_mean_size": 15.1}, "RPBE against r²SCAN+rVV10": {"on_each_member's_sign": {"agree": 7, "disagree": 0}, "on_each_pair's_order": {"agree": 20, "disagree": 0, "too_close_to_tell": 1}, "mean_difference": -0.08, "mean_absolute_difference_as_percent_of_the_mean_size": 10.7, "mean_absolute_difference_in_changes_between_members_as_percent_of_their_mean_size": 6.8}, "TASK against r²SCAN+rVV10": {"on_each_member's_sign": {"agree": 7, "disagree": 0}, "on_each_pair's_order": {"agree": 20, "disagree": 0, "too_close_to_tell": 1}, "mean_difference": 0.159, "mean_absolute_difference_as_percent_of_the_mean_size": 22.4, "mean_absolute_difference_in_changes_between_members_as_percent_of_their_mean_size": 21.7}}}, {"quantity": "the electron barrier at the top electrode, with the polarisation pointing away from it, with HSE06's band edges, in eV", "methods_and_checks": ["Each is a shorted, periodic stack at 0 K, relaxed in r²SCAN+rVV10 in VASP from one domain, with interfaces that the learned potential PET-MAD proposed. The other methods are single points on that structure. The electrodes are strained onto the film, by amounts and in cells that can differ between members. An alloy is one ordered arrangement. A stack with an electrode of pure Fe, Co or Ni has collinear spin, and any other has no spin, even if it's magnetic. A barrier is the distance from the Fermi level to the film's band edge, extrapolated to its outermost cations along the straight line of the electrostatic potential at its middle's atoms, whose slope is the field. In a polar (001) fluorite that line is fitted with a tail from each face, which falls to 31% a plane, so its field is the one that the middle would have without the faces' distortions. The values with HSE06's edges are r²SCAN+rVV10's, moved by HSE06's shift of the edge in the film's bulk, so for one bulk their changes are r²SCAN+rVV10's own. These ideal interfaces miss our marks against measured ones, which are rough, oxidised and full of defects. Our 52 barriers with HSE06's edges are a mean of 0.6 eV (28%) off, counting three that we couldn't calculate as wholly wrong, and their changes between electrodes 0.47 eV (94%), with 71% of signs right. In GaN the Fermi level always came out too near the valence band, by up to 1.2 eV. In our own tests, HSE06 in the whole stack differed from its edges alone by a mean of 0.15 eV, and by up to 0.7 (25%). An electrode twice as thick moved two stacks' barriers by up to 0.07 eV (3%), and Quantum ESPRESSO matched VASP's PBEsol barriers to a mean of 0.01 eV (under 1%). Faces of nearly the same energy can have very different barriers, and the search can miss a lower one. Between HfO₂, Hf₀.₅Zr₀.₅O₂ and ZrO₂ on one electrode, beyond the usual shift between those films, 30% of the barriers differed by over 0.25 eV (14% of their mean), and the worst by 2.5 eV, which can reverse the change on switching. So such a difference may come from the face that was found, and not from the film or electrode."], "members": [{"member": "1/2 F added for each outermost cation", "note": "The film is reconstructed at the face that the polarisation points towards, which can move a barrier by several tenths of an eV. It has doubts on spin.", "HSE06's edges on r²SCAN+rVV10's line-up": 1.07}, {"member": "1/2 H added for each outermost cation", "note": "The film is reconstructed at the face that the polarisation points towards, which can move a barrier by several tenths of an eV. It has doubts on spin.", "HSE06's edges on r²SCAN+rVV10's line-up": 1.43}, {"member": "1/2 N added for each outermost cation", "note": "The film is reconstructed at the face that the polarisation points towards, which can move a barrier by several tenths of an eV. It has doubts on the k-mesh, spin, carriers that may spill into the film in r²SCAN+rVV10 and a barrier that electrons in the film probably pin.", "HSE06's edges on r²SCAN+rVV10's line-up": 1.61}, {"member": "1/2 O added and 1/2 H added for each outermost cation", "note": "The film is reconstructed at the face that the polarisation points towards, which can move a barrier by several tenths of an eV.", "HSE06's edges on r²SCAN+rVV10's line-up": 1.2}, {"member": "1/2 O removed and 1/2 F added for each outermost cation", "note": "The film is reconstructed at the face that the polarisation points towards, which can move a barrier by several tenths of an eV. It has doubts on spin.", "HSE06's edges on r²SCAN+rVV10's line-up": 1.35}, {"member": "1/2 O removed and 1/2 N added for each outermost cation", "note": "The film is reconstructed at the face that the polarisation points towards, which can move a barrier by several tenths of an eV. It has doubts on spin.", "HSE06's edges on r²SCAN+rVV10's line-up": 1.54}, {"member": "no change", "note": "The film is reconstructed at the face that the polarisation points towards, which can move a barrier by several tenths of an eV.", "HSE06's edges on r²SCAN+rVV10's line-up": 1.35}]}, {"quantity": "the electron barrier at the top electrode, with the polarisation pointing away from it, in eV", "methods_and_checks": ["Each is a shorted, periodic stack at 0 K, relaxed in r²SCAN+rVV10 in VASP from one domain, with interfaces that the learned potential PET-MAD proposed. The other methods are single points on that structure. The electrodes are strained onto the film, by amounts and in cells that can differ between members. An alloy is one ordered arrangement. A stack with an electrode of pure Fe, Co or Ni has collinear spin, and any other has no spin, even if it's magnetic. A barrier is the distance from the Fermi level to the film's band edge, extrapolated to its outermost cations along the straight line of the electrostatic potential at its middle's atoms, whose slope is the field. In a polar (001) fluorite that line is fitted with a tail from each face, which falls to 31% a plane, so its field is the one that the middle would have without the faces' distortions. These ideal interfaces miss our marks against measured ones, which are rough, oxidised and full of defects. Our 52 barriers with HSE06's edges are a mean of 0.6 eV (28%) off, counting three that we couldn't calculate as wholly wrong, and their changes between electrodes 0.47 eV (94%), with 71% of signs right. In GaN the Fermi level always came out too near the valence band, by up to 1.2 eV. In our own tests, HSE06 in the whole stack differed from its edges alone by a mean of 0.15 eV, and by up to 0.7 (25%). An electrode twice as thick moved two stacks' barriers by up to 0.07 eV (3%), and Quantum ESPRESSO matched VASP's PBEsol barriers to a mean of 0.01 eV (under 1%). Faces of nearly the same energy can have very different barriers, and the search can miss a lower one. Between HfO₂, Hf₀.₅Zr₀.₅O₂ and ZrO₂ on one electrode, beyond the usual shift between those films, 30% of the barriers differed by over 0.25 eV (14% of their mean), and the worst by 2.5 eV, which can reverse the change on switching. So such a difference may come from the face that was found, and not from the film or electrode."], "members": [{"member": "1/2 F added for each outermost cation", "note": "The film is reconstructed at the face that the polarisation points towards, which can move a barrier by several tenths of an eV. It has doubts on spin.", "r²SCAN+rVV10": 0.65, "PBEsol": 0.56, "LDA": 0.55, "RPBE": 0.59, "TASK": 0.82}, {"member": "1/2 H added for each outermost cation", "note": "The film is reconstructed at the face that the polarisation points towards, which can move a barrier by several tenths of an eV. It has doubts on spin.", "r²SCAN+rVV10": 1.0, "PBEsol": 0.86, "LDA": 0.84, "RPBE": 0.89, "TASK": 1.19}, {"member": "1/2 N added for each outermost cation", "note": "The film is reconstructed at the face that the polarisation points towards, which can move a barrier by several tenths of an eV. It has doubts on the k-mesh, spin, carriers that may spill into the film in r²SCAN+rVV10 and a barrier that electrons in the film probably pin.", "r²SCAN+rVV10": 1.19, "PBEsol": 1.04, "LDA": 1.03, "RPBE": 1.08, "TASK": 1.42}, {"member": "1/2 O added and 1/2 H added for each outermost cation", "note": "The film is reconstructed at the face that the polarisation points towards, which can move a barrier by several tenths of an eV.", "r²SCAN+rVV10": 0.78, "PBEsol": 0.66, "LDA": 0.65, "RPBE": 0.69, "TASK": 0.97}, {"member": "1/2 O removed and 1/2 F added for each outermost cation", "note": "The film is reconstructed at the face that the polarisation points towards, which can move a barrier by several tenths of an eV. It has doubts on spin.", "r²SCAN+rVV10": 0.93, "PBEsol": 0.78, "LDA": 0.75, "RPBE": 0.82, "TASK": 1.13}, {"member": "1/2 O removed and 1/2 N added for each outermost cation", "note": "The film is reconstructed at the face that the polarisation points towards, which can move a barrier by several tenths of an eV. It has doubts on spin.", "r²SCAN+rVV10": 1.12, "PBEsol": 0.96, "LDA": 0.94, "RPBE": 1.01, "TASK": 1.35}, {"member": "no change", "note": "The film is reconstructed at the face that the polarisation points towards, which can move a barrier by several tenths of an eV.", "r²SCAN+rVV10": 0.93, "PBEsol": 0.78, "LDA": 0.76, "RPBE": 0.82, "TASK": 1.14}], "agreement": {"margin": 0.05, "all methods": {"on_each_member's_sign": {"agree": 7, "disagree": 0}, "on_each_pair's_order": {"agree": 19, "disagree": 0, "too_close_to_tell": 2}}, "PBEsol against r²SCAN+rVV10": {"on_each_member's_sign": {"agree": 7, "disagree": 0}, "on_each_pair's_order": {"agree": 20, "disagree": 0, "too_close_to_tell": 1}, "mean_difference": -0.137, "mean_absolute_difference_as_percent_of_the_mean_size": 14.5, "mean_absolute_difference_in_changes_between_members_as_percent_of_their_mean_size": 11.8}, "LDA against r²SCAN+rVV10": {"on_each_member's_sign": {"agree": 7, "disagree": 0}, "on_each_pair's_order": {"agree": 20, "disagree": 0, "too_close_to_tell": 1}, "mean_difference": -0.154, "mean_absolute_difference_as_percent_of_the_mean_size": 16.4, "mean_absolute_difference_in_changes_between_members_as_percent_of_their_mean_size": 14.8}, "RPBE against r²SCAN+rVV10": {"on_each_member's_sign": {"agree": 7, "disagree": 0}, "on_each_pair's_order": {"agree": 20, "disagree": 0, "too_close_to_tell": 1}, "mean_difference": -0.1, "mean_absolute_difference_as_percent_of_the_mean_size": 10.6, "mean_absolute_difference_in_changes_between_members_as_percent_of_their_mean_size": 8.0}, "TASK against r²SCAN+rVV10": {"on_each_member's_sign": {"agree": 7, "disagree": 0}, "on_each_pair's_order": {"agree": 19, "disagree": 0, "too_close_to_tell": 2}, "mean_difference": 0.203, "mean_absolute_difference_as_percent_of_the_mean_size": 21.5, "mean_absolute_difference_in_changes_between_members_as_percent_of_their_mean_size": 11.8}}}, {"quantity": "the upward polarisation in the film's middle, as a share of the bulk's at the same strain, after relaxing from the upward state", "methods_and_checks": ["Each is a shorted, periodic stack at 0 K, relaxed in r²SCAN+rVV10 in VASP from one domain, with interfaces that the learned potential PET-MAD proposed. The other methods are single points on that structure. The electrodes are strained onto the film, by amounts and in cells that can differ between members. An alloy is one ordered arrangement. A stack with an electrode of pure Fe, Co or Ni has collinear spin, and any other has no spin, even if it's magnetic. The barriers' changes on switching also miss our mark. Eight are a mean of 0.7 eV (130%) from measured ones, which is worse than guessing no change. SrRuO₃'s screening length on BaTiO₃ is 2.1 and 3.4 times two measured ones. An electrode twice as thick moved two stacks' changes by 0.05 eV (14 and 10%). Faces of nearly the same energy can have very different barriers, and the search can miss a lower one. Between HfO₂, Hf₀.₅Zr₀.₅O₂ and ZrO₂ on one electrode, beyond the usual shift between those films, 30% of the barriers differed by over 0.25 eV (14% of their mean), and the worst by 2.5 eV, which can reverse the change on switching. So such a difference may come from the face that was found, and not from the film or electrode."], "members": [{"member": "1/2 F added for each outermost cation", "note": "The film is reconstructed at the face that the polarisation points towards, which can move a barrier by several tenths of an eV. It has doubts on spin.", "r²SCAN+rVV10": 0.97}, {"member": "1/2 H added for each outermost cation", "note": "The film is reconstructed at the face that the polarisation points towards, which can move a barrier by several tenths of an eV. It has doubts on spin.", "r²SCAN+rVV10": 1.07}, {"member": "1/2 N added for each outermost cation", "note": "The film is reconstructed at the face that the polarisation points towards, which can move a barrier by several tenths of an eV. It has doubts on the k-mesh, spin, carriers that may spill into the film in r²SCAN+rVV10 and a barrier that electrons in the film probably pin.", "r²SCAN+rVV10": 0.89}, {"member": "1/2 O added and 1/2 H added for each outermost cation", "note": "The film is reconstructed at the face that the polarisation points towards, which can move a barrier by several tenths of an eV.", "r²SCAN+rVV10": 1.01}, {"member": "1/2 O removed and 1/2 F added for each outermost cation", "note": "The film is reconstructed at the face that the polarisation points towards, which can move a barrier by several tenths of an eV. It has doubts on spin.", "r²SCAN+rVV10": 0.97}, {"member": "1/2 O removed and 1/2 N added for each outermost cation", "note": "The film is reconstructed at the face that the polarisation points towards, which can move a barrier by several tenths of an eV. It has doubts on spin.", "r²SCAN+rVV10": 0.93}, {"member": "no change", "note": "The film is reconstructed at the face that the polarisation points towards, which can move a barrier by several tenths of an eV.", "r²SCAN+rVV10": 0.9}]}, {"quantity": "the downward polarisation in the film's middle, as a share of the bulk's at the same strain, after relaxing from the downward state", "methods_and_checks": ["Each is a shorted, periodic stack at 0 K, relaxed in r²SCAN+rVV10 in VASP from one domain, with interfaces that the learned potential PET-MAD proposed. The other methods are single points on that structure. The electrodes are strained onto the film, by amounts and in cells that can differ between members. An alloy is one ordered arrangement. A stack with an electrode of pure Fe, Co or Ni has collinear spin, and any other has no spin, even if it's magnetic. The barriers' changes on switching also miss our mark. Eight are a mean of 0.7 eV (130%) from measured ones, which is worse than guessing no change. SrRuO₃'s screening length on BaTiO₃ is 2.1 and 3.4 times two measured ones. An electrode twice as thick moved two stacks' changes by 0.05 eV (14 and 10%). Faces of nearly the same energy can have very different barriers, and the search can miss a lower one. Between HfO₂, Hf₀.₅Zr₀.₅O₂ and ZrO₂ on one electrode, beyond the usual shift between those films, 30% of the barriers differed by over 0.25 eV (14% of their mean), and the worst by 2.5 eV, which can reverse the change on switching. So such a difference may come from the face that was found, and not from the film or electrode."], "members": [{"member": "1/2 F added for each outermost cation", "note": "The film is reconstructed at the face that the polarisation points towards, which can move a barrier by several tenths of an eV. It has doubts on spin.", "r²SCAN+rVV10": 0.97}, {"member": "1/2 H added for each outermost cation", "note": "The film is reconstructed at the face that the polarisation points towards, which can move a barrier by several tenths of an eV. It has doubts on spin.", "r²SCAN+rVV10": 0.89}, {"member": "1/2 N added for each outermost cation", "note": "The film is reconstructed at the face that the polarisation points towards, which can move a barrier by several tenths of an eV. It has doubts on the k-mesh, spin, carriers that may spill into the film in r²SCAN+rVV10 and a barrier that electrons in the film probably pin.", "r²SCAN+rVV10": 0.85}, {"member": "1/2 O added and 1/2 H added for each outermost cation", "note": "The film is reconstructed at the face that the polarisation points towards, which can move a barrier by several tenths of an eV.", "r²SCAN+rVV10": 0.95}, {"member": "1/2 O removed and 1/2 F added for each outermost cation", "note": "The film is reconstructed at the face that the polarisation points towards, which can move a barrier by several tenths of an eV. It has doubts on spin.", "r²SCAN+rVV10": 0.9}, {"member": "1/2 O removed and 1/2 N added for each outermost cation", "note": "The film is reconstructed at the face that the polarisation points towards, which can move a barrier by several tenths of an eV. It has doubts on spin.", "r²SCAN+rVV10": 0.87}]}, {"quantity": "the top electrode's electron barrier with the polarisation pointing away from it, less that with it pointing towards it, in eV", "methods_and_checks": ["Each is a shorted, periodic stack at 0 K, relaxed in r²SCAN+rVV10 in VASP from one domain, with interfaces that the learned potential PET-MAD proposed. The other methods are single points on that structure. The electrodes are strained onto the film, by amounts and in cells that can differ between members. An alloy is one ordered arrangement. A stack with an electrode of pure Fe, Co or Ni has collinear spin, and any other has no spin, even if it's magnetic. A barrier is the distance from the Fermi level to the film's band edge, extrapolated to its outermost cations along the straight line of the electrostatic potential at its middle's atoms, whose slope is the field. In a polar (001) fluorite that line is fitted with a tail from each face, which falls to 31% a plane, so its field is the one that the middle would have without the faces' distortions. A cubic electrode on a perovskite starts from one registry in both polarities, and otherwise each polarity has its own lowest interfaces. A change in their bonding can outweigh the imperfect screening, and reverse the sign. The barriers' changes on switching also miss our mark. Eight are a mean of 0.7 eV (130%) from measured ones, which is worse than guessing no change. SrRuO₃'s screening length on BaTiO₃ is 2.1 and 3.4 times two measured ones. An electrode twice as thick moved two stacks' changes by 0.05 eV (14 and 10%). Faces of nearly the same energy can have very different barriers, and the search can miss a lower one. Between HfO₂, Hf₀.₅Zr₀.₅O₂ and ZrO₂ on one electrode, beyond the usual shift between those films, 30% of the barriers differed by over 0.25 eV (14% of their mean), and the worst by 2.5 eV, which can reverse the change on switching. So such a difference may come from the face that was found, and not from the film or electrode."], "members": [{"member": "1/2 F added for each outermost cation", "note": "The film is reconstructed at the face that the polarisation points towards, which can move a barrier by several tenths of an eV. It has doubts on spin.", "r²SCAN+rVV10": -0.14, "PBEsol": -0.12, "LDA": -0.1, "RPBE": -0.12, "TASK": -0.18}, {"member": "1/2 H added for each outermost cation", "note": "The film is reconstructed at the face that the polarisation points towards, which can move a barrier by several tenths of an eV. It has doubts on spin.", "r²SCAN+rVV10": -0.47, "PBEsol": -0.41, "LDA": -0.4, "RPBE": -0.44, "TASK": -0.55}, {"member": "1/2 N added for each outermost cation", "note": "The film is reconstructed at the face that the polarisation points towards, which can move a barrier by several tenths of an eV. It has doubts on the k-mesh, spin, carriers that may spill into the film in r²SCAN+rVV10 and a barrier that electrons in the film probably pin.", "r²SCAN+rVV10": 0.94, "PBEsol": 0.8, "LDA": 0.8, "RPBE": 0.86, "TASK": 1.2}, {"member": "1/2 O added and 1/2 H added for each outermost cation", "note": "The film is reconstructed at the face that the polarisation points towards, which can move a barrier by several tenths of an eV.", "r²SCAN+rVV10": -0.24, "PBEsol": -0.25, "LDA": -0.25, "RPBE": -0.24, "TASK": -0.2}, {"member": "1/2 O removed and 1/2 F added for each outermost cation", "note": "The film is reconstructed at the face that the polarisation points towards, which can move a barrier by several tenths of an eV. It has doubts on spin.", "r²SCAN+rVV10": 0.15, "PBEsol": 0.12, "LDA": 0.11, "RPBE": 0.12, "TASK": 0.18}, {"member": "1/2 O removed and 1/2 N added for each outermost cation", "note": "The film is reconstructed at the face that the polarisation points towards, which can move a barrier by several tenths of an eV. It has doubts on spin.", "r²SCAN+rVV10": 0.58, "PBEsol": 0.54, "LDA": 0.55, "RPBE": 0.55, "TASK": 0.6}, {"member": "no change", "note": "The film is reconstructed at the face that the polarisation points towards, which can move a barrier by several tenths of an eV.", "r²SCAN+rVV10": 0.54, "PBEsol": 0.47, "LDA": 0.46, "RPBE": 0.5, "TASK": 0.64}], "agreement": {"margin": 0.05, "all methods": {"on_each_member's_sign": {"agree": 7, "disagree": 0}, "on_each_pair's_order": {"agree": 19, "disagree": 0, "too_close_to_tell": 2}}, "PBEsol against r²SCAN+rVV10": {"on_each_member's_sign": {"agree": 7, "disagree": 0}, "on_each_pair's_order": {"agree": 20, "disagree": 0, "too_close_to_tell": 1}, "mean_difference": -0.03, "mean_absolute_difference_as_percent_of_the_mean_size": 12.1, "mean_absolute_difference_in_changes_between_members_as_percent_of_their_mean_size": 12.4}, "LDA against r²SCAN+rVV10": {"on_each_member's_sign": {"agree": 7, "disagree": 0}, "on_each_pair's_order": {"agree": 20, "disagree": 0, "too_close_to_tell": 1}, "mean_difference": -0.0271, "mean_absolute_difference_as_percent_of_the_mean_size": 13.4, "mean_absolute_difference_in_changes_between_members_as_percent_of_their_mean_size": 13.7}, "RPBE against r²SCAN+rVV10": {"on_each_member's_sign": {"agree": 7, "disagree": 0}, "on_each_pair's_order": {"agree": 20, "disagree": 0, "too_close_to_tell": 1}, "mean_difference": -0.0186, "mean_absolute_difference_as_percent_of_the_mean_size": 7.5, "mean_absolute_difference_in_changes_between_members_as_percent_of_their_mean_size": 7.3}, "TASK against r²SCAN+rVV10": {"on_each_member's_sign": {"agree": 7, "disagree": 0}, "on_each_pair's_order": {"agree": 19, "disagree": 0, "too_close_to_tell": 2}, "mean_difference": 0.0471, "mean_absolute_difference_as_percent_of_the_mean_size": 18.6, "mean_absolute_difference_in_changes_between_members_as_percent_of_their_mean_size": 20.2}}}, {"quantity": "the top electrode's effective screening length, in Å", "methods_and_checks": ["Each is a shorted, periodic stack at 0 K, relaxed in r²SCAN+rVV10 in VASP from one domain, with interfaces that the learned potential PET-MAD proposed. The other methods are single points on that structure. The electrodes are strained onto the film, by amounts and in cells that can differ between members. An alloy is one ordered arrangement. A stack with an electrode of pure Fe, Co or Ni has collinear spin, and any other has no spin, even if it's magnetic. A barrier is the distance from the Fermi level to the film's band edge, extrapolated to its outermost cations along the straight line of the electrostatic potential at its middle's atoms, whose slope is the field. In a polar (001) fluorite that line is fitted with a tail from each face, which falls to 31% a plane, so its field is the one that the middle would have without the faces' distortions. The effective screening length is ε₀ times the barrier's change on switching, over the displacement field's. A cubic electrode on a perovskite starts from one registry in both polarities, and otherwise each polarity has its own lowest interfaces. A change in their bonding can outweigh the imperfect screening, and reverse the sign. The barriers' changes on switching also miss our mark. Eight are a mean of 0.7 eV (130%) from measured ones, which is worse than guessing no change. SrRuO₃'s screening length on BaTiO₃ is 2.1 and 3.4 times two measured ones. An electrode twice as thick moved two stacks' changes by 0.05 eV (14 and 10%). Faces of nearly the same energy can have very different barriers, and the search can miss a lower one. Between HfO₂, Hf₀.₅Zr₀.₅O₂ and ZrO₂ on one electrode, beyond the usual shift between those films, 30% of the barriers differed by over 0.25 eV (14% of their mean), and the worst by 2.5 eV, which can reverse the change on switching. So such a difference may come from the face that was found, and not from the film or electrode."], "members": [{"member": "1/2 F added for each outermost cation", "note": "The film is reconstructed at the face that the polarisation points towards, which can move a barrier by several tenths of an eV. It has doubts on spin.", "r²SCAN+rVV10": -0.012}, {"member": "1/2 H added for each outermost cation", "note": "The film is reconstructed at the face that the polarisation points towards, which can move a barrier by several tenths of an eV. It has doubts on spin.", "r²SCAN+rVV10": -0.039}, {"member": "1/2 N added for each outermost cation", "note": "The film is reconstructed at the face that the polarisation points towards, which can move a barrier by several tenths of an eV. It has doubts on the k-mesh, spin, carriers that may spill into the film in r²SCAN+rVV10 and a barrier that electrons in the film probably pin.", "r²SCAN+rVV10": 0.091}, {"member": "1/2 O added and 1/2 H added for each outermost cation", "note": "The film is reconstructed at the face that the polarisation points towards, which can move a barrier by several tenths of an eV.", "r²SCAN+rVV10": -0.02}, {"member": "1/2 O removed and 1/2 F added for each outermost cation", "note": "The film is reconstructed at the face that the polarisation points towards, which can move a barrier by several tenths of an eV. It has doubts on spin.", "r²SCAN+rVV10": 0.013}, {"member": "1/2 O removed and 1/2 N added for each outermost cation", "note": "The film is reconstructed at the face that the polarisation points towards, which can move a barrier by several tenths of an eV. It has doubts on spin.", "r²SCAN+rVV10": 0.054}, {"member": "no change", "note": "The film is reconstructed at the face that the polarisation points towards, which can move a barrier by several tenths of an eV.", "r²SCAN+rVV10": 0.05}]}, {"quantity": "the built-in voltage, as the top's electron barrier less the bottom's at no displacement field, in V", "methods_and_checks": ["Each is a shorted, periodic stack at 0 K, relaxed in r²SCAN+rVV10 in VASP from one domain, with interfaces that the learned potential PET-MAD proposed. The other methods are single points on that structure. The electrodes are strained onto the film, by amounts and in cells that can differ between members. An alloy is one ordered arrangement. A stack with an electrode of pure Fe, Co or Ni has collinear spin, and any other has no spin, even if it's magnetic. A barrier is the distance from the Fermi level to the film's band edge, extrapolated to its outermost cations along the straight line of the electrostatic potential at its middle's atoms, whose slope is the field. In a polar (001) fluorite that line is fitted with a tail from each face, which falls to 31% a plane, so its field is the one that the middle would have without the faces' distortions. The four built-in voltages that we checked against measurements were a mean of 1.3 V (about 190%) off, and two had the wrong sign. Faces of nearly the same energy can have very different barriers, and the search can miss a lower one. Between HfO₂, Hf₀.₅Zr₀.₅O₂ and ZrO₂ on one electrode, beyond the usual shift between those films, 30% of the barriers differed by over 0.25 eV (14% of their mean), and the worst by 2.5 eV, which can reverse the change on switching. So such a difference may come from the face that was found, and not from the film or electrode."], "members": [{"member": "1/2 F added for each outermost cation", "note": "The film is reconstructed at the face that the polarisation points towards, which can move a barrier by several tenths of an eV. It has doubts on spin.", "r²SCAN+rVV10": 0.06, "PBEsol": 0.09, "LDA": 0.08, "RPBE": 0.08, "TASK": 0.09}, {"member": "1/2 H added for each outermost cation", "note": "The film is reconstructed at the face that the polarisation points towards, which can move a barrier by several tenths of an eV. It has doubts on spin.", "r²SCAN+rVV10": 0.54, "PBEsol": 0.49, "LDA": 0.49, "RPBE": 0.51, "TASK": 0.59}, {"member": "1/2 N added for each outermost cation", "note": "The film is reconstructed at the face that the polarisation points towards, which can move a barrier by several tenths of an eV. It has doubts on the k-mesh, spin, carriers that may spill into the film in r²SCAN+rVV10 and a barrier that electrons in the film probably pin.", "r²SCAN+rVV10": 0.13, "PBEsol": 0.17, "LDA": 0.17, "RPBE": 0.14, "TASK": 0.07}, {"member": "1/2 O added and 1/2 H added for each outermost cation", "note": "The film is reconstructed at the face that the polarisation points towards, which can move a barrier by several tenths of an eV.", "r²SCAN+rVV10": 0.25, "PBEsol": 0.25, "LDA": 0.26, "RPBE": 0.25, "TASK": 0.26}, {"member": "1/2 O removed and 1/2 F added for each outermost cation", "note": "The film is reconstructed at the face that the polarisation points towards, which can move a barrier by several tenths of an eV. It has doubts on spin.", "r²SCAN+rVV10": 0.2, "PBEsol": 0.19, "LDA": 0.18, "RPBE": 0.2, "TASK": 0.22}, {"member": "1/2 O removed and 1/2 N added for each outermost cation", "note": "The film is reconstructed at the face that the polarisation points towards, which can move a barrier by several tenths of an eV. It has doubts on spin.", "r²SCAN+rVV10": 0.15, "PBEsol": 0.13, "LDA": 0.13, "RPBE": 0.14, "TASK": 0.2}], "agreement": {"margin": 0.05, "all methods": {"on_each_member's_sign": {"agree": 6, "disagree": 0}, "on_each_pair's_order": {"agree": 9, "disagree": 0, "too_close_to_tell": 6}}, "PBEsol against r²SCAN+rVV10": {"on_each_member's_sign": {"agree": 6, "disagree": 0}, "on_each_pair's_order": {"agree": 10, "disagree": 0, "too_close_to_tell": 5}, "mean_difference": -0.00167, "mean_absolute_difference_as_percent_of_the_mean_size": 11.3, "mean_absolute_difference_in_changes_between_members_as_percent_of_their_mean_size": 21.7}, "LDA against r²SCAN+rVV10": {"on_each_member's_sign": {"agree": 6, "disagree": 0}, "on_each_pair's_order": {"agree": 10, "disagree": 0, "too_close_to_tell": 5}, "mean_difference": -0.00333, "mean_absolute_difference_as_percent_of_the_mean_size": 12.0, "mean_absolute_difference_in_changes_between_members_as_percent_of_their_mean_size": 21.4}, "RPBE against r²SCAN+rVV10": {"on_each_member's_sign": {"agree": 6, "disagree": 0}, "on_each_pair's_order": {"agree": 12, "disagree": 0, "too_close_to_tell": 3}, "mean_difference": -0.00167, "mean_absolute_difference_as_percent_of_the_mean_size": 5.3, "mean_absolute_difference_in_changes_between_members_as_percent_of_their_mean_size": 11.0}, "TASK against r²SCAN+rVV10": {"on_each_member's_sign": {"agree": 6, "disagree": 0}, "on_each_pair's_order": {"agree": 11, "disagree": 0, "too_close_to_tell": 4}, "mean_difference": 0.0167, "mean_absolute_difference_as_percent_of_the_mean_size": 16.5, "mean_absolute_difference_in_changes_between_members_as_percent_of_their_mean_size": 24.2}}}, {"quantity": "the energy polarised upwards less downwards, in J/m²", "methods_and_checks": ["Each is a shorted, periodic stack at 0 K, relaxed in r²SCAN+rVV10 in VASP from one domain, with interfaces that the learned potential PET-MAD proposed. The other methods are single points on that structure. The electrodes are strained onto the film, by amounts and in cells that can differ between members. An alloy is one ordered arrangement. A stack with an electrode of pure Fe, Co or Ni has collinear spin, and any other has no spin, even if it's magnetic. These energies have no measured values to be checked against. Faces of nearly the same energy can have very different barriers, and the search can miss a lower one. Between HfO₂, Hf₀.₅Zr₀.₅O₂ and ZrO₂ on one electrode, beyond the usual shift between those films, 30% of the barriers differed by over 0.25 eV (14% of their mean), and the worst by 2.5 eV, which can reverse the change on switching. So such a difference may come from the face that was found, and not from the film or electrode."], "members": [{"member": "1/2 F added for each outermost cation", "note": "The film is reconstructed at the face that the polarisation points towards, which can move a barrier by several tenths of an eV. It has doubts on spin.", "r²SCAN+rVV10": -0.14, "PBEsol": -0.11, "LDA": -0.08, "RPBE": -0.16}, {"member": "1/2 H added for each outermost cation", "note": "The film is reconstructed at the face that the polarisation points towards, which can move a barrier by several tenths of an eV. It has doubts on spin.", "r²SCAN+rVV10": -0.02, "PBEsol": 0.08, "LDA": 0.21, "RPBE": -0.14}, {"member": "1/2 N added for each outermost cation", "note": "The film is reconstructed at the face that the polarisation points towards, which can move a barrier by several tenths of an eV. It has doubts on the k-mesh, spin, carriers that may spill into the film in r²SCAN+rVV10 and a barrier that electrons in the film probably pin.", "r²SCAN+rVV10": 0.03, "PBEsol": 0.0, "LDA": 0.0, "RPBE": -0.03}, {"member": "1/2 O added and 1/2 H added for each outermost cation", "note": "The film is reconstructed at the face that the polarisation points towards, which can move a barrier by several tenths of an eV.", "r²SCAN+rVV10": -0.19, "PBEsol": -0.16, "LDA": -0.13, "RPBE": -0.21}, {"member": "1/2 O removed and 1/2 F added for each outermost cation", "note": "The film is reconstructed at the face that the polarisation points towards, which can move a barrier by several tenths of an eV. It has doubts on spin.", "r²SCAN+rVV10": -0.19, "PBEsol": -0.1, "LDA": -0.04, "RPBE": -0.22}, {"member": "1/2 O removed and 1/2 N added for each outermost cation", "note": "The film is reconstructed at the face that the polarisation points towards, which can move a barrier by several tenths of an eV. It has doubts on spin.", "r²SCAN+rVV10": -0.13, "PBEsol": -0.09, "LDA": -0.08, "RPBE": -0.09}], "agreement": {"margin": 0.03, "all methods": {"on_each_member's_sign": {"agree": 4, "disagree": 1, "too_close_to_tell": 1}, "on_each_pair's_order": {"agree": 8, "disagree": 4, "too_close_to_tell": 3}}, "PBEsol against r²SCAN+rVV10": {"on_each_member's_sign": {"agree": 4, "disagree": 0, "too_close_to_tell": 2}, "on_each_pair's_order": {"agree": 10, "disagree": 1, "too_close_to_tell": 4}, "mean_difference": 0.0433, "mean_absolute_difference_as_percent_of_the_mean_size": 45.7, "mean_absolute_difference_in_changes_between_members_as_percent_of_their_mean_size": 51.9}, "LDA against r²SCAN+rVV10": {"on_each_member's_sign": {"agree": 4, "disagree": 0, "too_close_to_tell": 2}, "on_each_pair's_order": {"agree": 10, "disagree": 3, "too_close_to_tell": 2}, "mean_difference": 0.0867, "mean_absolute_difference_as_percent_of_the_mean_size": 82.9, "mean_absolute_difference_in_changes_between_members_as_percent_of_their_mean_size": 98.8}, "RPBE against r²SCAN+rVV10": {"on_each_member's_sign": {"agree": 4, "disagree": 0, "too_close_to_tell": 2}, "on_each_pair's_order": {"agree": 11, "disagree": 1, "too_close_to_tell": 3}, "mean_difference": -0.035, "mean_absolute_difference_as_percent_of_the_mean_size": 41.4, "mean_absolute_difference_in_changes_between_members_as_percent_of_their_mean_size": 57.4}}}, {"quantity": "the energy of the change, with the film polarised upwards, in eV for each atom or OH added, removed or replaced, against the gases' molecules", "methods_and_checks": ["Each is a shorted, periodic stack at 0 K, relaxed in r²SCAN+rVV10 in VASP from one domain, with interfaces that the learned potential PET-MAD proposed. The other methods are single points on that structure. The electrodes are strained onto the film, by amounts and in cells that can differ between members. An alloy is one ordered arrangement. A stack with an electrode of pure Fe, Co or Ni has collinear spin, and any other has no spin, even if it's magnetic. These energies have no measured values to be checked against. Faces of nearly the same energy can have very different barriers, and the search can miss a lower one. Between HfO₂, Hf₀.₅Zr₀.₅O₂ and ZrO₂ on one electrode, beyond the usual shift between those films, 30% of the barriers differed by over 0.25 eV (14% of their mean), and the worst by 2.5 eV, which can reverse the change on switching. So such a difference may come from the face that was found, and not from the film or electrode."], "members": [{"member": "1/2 F added for each outermost cation", "note": "The film is reconstructed at the face that the polarisation points towards, which can move a barrier by several tenths of an eV. It has doubts on spin.", "r²SCAN+rVV10": -5.07, "PBEsol": -4.57, "LDA": -4.96, "RPBE": -4.21}, {"member": "1/2 H added for each outermost cation", "note": "The film is reconstructed at the face that the polarisation points towards, which can move a barrier by several tenths of an eV. It has doubts on spin.", "r²SCAN+rVV10": -0.65, "PBEsol": -0.56, "LDA": -0.54, "RPBE": -0.59}, {"member": "1/2 N added for each outermost cation", "note": "The film is reconstructed at the face that the polarisation points towards, which can move a barrier by several tenths of an eV. It has doubts on the k-mesh, spin, carriers that may spill into the film in r²SCAN+rVV10 and a barrier that electrons in the film probably pin.", "r²SCAN+rVV10": -3.8, "PBEsol": -3.51, "LDA": -3.88, "RPBE": -2.97}, {"member": "1/2 O added and 1/2 H added for each outermost cation", "note": "The film is reconstructed at the face that the polarisation points towards, which can move a barrier by several tenths of an eV.", "r²SCAN+rVV10": -6.31, "PBEsol": -5.84, "LDA": -6.43, "RPBE": -5.13}, {"member": "1/2 O removed and 1/2 F added for each outermost cation", "note": "The film is reconstructed at the face that the polarisation points towards, which can move a barrier by several tenths of an eV. It has doubts on spin.", "r²SCAN+rVV10": 0.64, "PBEsol": 0.75, "LDA": 0.9, "RPBE": 0.47}, {"member": "1/2 O removed and 1/2 N added for each outermost cation", "note": "The film is reconstructed at the face that the polarisation points towards, which can move a barrier by several tenths of an eV. It has doubts on spin.", "r²SCAN+rVV10": 1.78, "PBEsol": 1.73, "LDA": 1.87, "RPBE": 1.76}], "agreement": {"margin": 0.05, "all methods": {"on_each_member's_sign": {"agree": 6, "disagree": 0}, "on_each_pair's_order": {"agree": 15, "disagree": 0}}, "PBEsol against r²SCAN+rVV10": {"on_each_member's_sign": {"agree": 6, "disagree": 0}, "on_each_pair's_order": {"agree": 15, "disagree": 0}, "mean_difference": 0.235, "mean_absolute_difference_as_percent_of_the_mean_size": 8.3, "mean_absolute_difference_in_changes_between_members_as_percent_of_their_mean_size": 6.7}, "LDA against r²SCAN+rVV10": {"on_each_member's_sign": {"agree": 6, "disagree": 0}, "on_each_pair's_order": {"agree": 15, "disagree": 0}, "mean_difference": 0.0617, "mean_absolute_difference_as_percent_of_the_mean_size": 4.2, "mean_absolute_difference_in_changes_between_members_as_percent_of_their_mean_size": 4.1}, "RPBE against r²SCAN+rVV10": {"on_each_member's_sign": {"agree": 6, "disagree": 0}, "on_each_pair's_order": {"agree": 15, "disagree": 0}, "mean_difference": 0.457, "mean_absolute_difference_as_percent_of_the_mean_size": 17.1, "mean_absolute_difference_in_changes_between_members_as_percent_of_their_mean_size": 16.7}}}, {"quantity": "the energy of the change, with the film polarised downwards, in eV for each atom or OH added, removed or replaced, against the gases' molecules", "methods_and_checks": ["Each is a shorted, periodic stack at 0 K, relaxed in r²SCAN+rVV10 in VASP from one domain, with interfaces that the learned potential PET-MAD proposed. The other methods are single points on that structure. The electrodes are strained onto the film, by amounts and in cells that can differ between members. An alloy is one ordered arrangement. A stack with an electrode of pure Fe, Co or Ni has collinear spin, and any other has no spin, even if it's magnetic. These energies have no measured values to be checked against. Faces of nearly the same energy can have very different barriers, and the search can miss a lower one. Between HfO₂, Hf₀.₅Zr₀.₅O₂ and ZrO₂ on one electrode, beyond the usual shift between those films, 30% of the barriers differed by over 0.25 eV (14% of their mean), and the worst by 2.5 eV, which can reverse the change on switching. So such a difference may come from the face that was found, and not from the film or electrode."], "members": [{"member": "1/2 F added for each outermost cation", "note": "The film is reconstructed at the face that the polarisation points towards, which can move a barrier by several tenths of an eV. It has doubts on spin.", "r²SCAN+rVV10": -4.84, "PBEsol": -4.39, "LDA": -4.83, "RPBE": -3.96}, {"member": "1/2 H added for each outermost cation", "note": "The film is reconstructed at the face that the polarisation points towards, which can move a barrier by several tenths of an eV. It has doubts on spin.", "r²SCAN+rVV10": -0.61, "PBEsol": -0.68, "LDA": -0.88, "RPBE": -0.36}, {"member": "1/2 N added for each outermost cation", "note": "The film is reconstructed at the face that the polarisation points towards, which can move a barrier by several tenths of an eV. It has doubts on the k-mesh, spin, carriers that may spill into the film in r²SCAN+rVV10 and a barrier that electrons in the film probably pin.", "r²SCAN+rVV10": -3.85, "PBEsol": -3.5, "LDA": -3.88, "RPBE": -2.92}, {"member": "1/2 O added and 1/2 H added for each outermost cation", "note": "The film is reconstructed at the face that the polarisation points towards, which can move a barrier by several tenths of an eV.", "r²SCAN+rVV10": -6.0, "PBEsol": -5.57, "LDA": -6.22, "RPBE": -4.78}, {"member": "1/2 O removed and 1/2 F added for each outermost cation", "note": "The film is reconstructed at the face that the polarisation points towards, which can move a barrier by several tenths of an eV. It has doubts on spin.", "r²SCAN+rVV10": 0.95, "PBEsol": 0.92, "LDA": 0.97, "RPBE": 0.83}, {"member": "1/2 O removed and 1/2 N added for each outermost cation", "note": "The film is reconstructed at the face that the polarisation points towards, which can move a barrier by several tenths of an eV. It has doubts on spin.", "r²SCAN+rVV10": 1.99, "PBEsol": 1.88, "LDA": 2.0, "RPBE": 1.91}], "agreement": {"margin": 0.05, "all methods": {"on_each_member's_sign": {"agree": 6, "disagree": 0}, "on_each_pair's_order": {"agree": 15, "disagree": 0}}, "PBEsol against r²SCAN+rVV10": {"on_each_member's_sign": {"agree": 6, "disagree": 0}, "on_each_pair's_order": {"agree": 15, "disagree": 0}, "mean_difference": 0.17, "mean_absolute_difference_as_percent_of_the_mean_size": 7.9, "mean_absolute_difference_in_changes_between_members_as_percent_of_their_mean_size": 7.7}, "LDA against r²SCAN+rVV10": {"on_each_member's_sign": {"agree": 6, "disagree": 0}, "on_each_pair's_order": {"agree": 15, "disagree": 0}, "mean_difference": -0.08, "mean_absolute_difference_as_percent_of_the_mean_size": 3.1, "mean_absolute_difference_in_changes_between_members_as_percent_of_their_mean_size": 3.6}, "RPBE against r²SCAN+rVV10": {"on_each_member's_sign": {"agree": 6, "disagree": 0}, "on_each_pair's_order": {"agree": 15, "disagree": 0}, "mean_difference": 0.513, "mean_absolute_difference_as_percent_of_the_mean_size": 19.1, "mean_absolute_difference_in_changes_between_members_as_percent_of_their_mean_size": 17.1}}}]}